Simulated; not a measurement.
{"formula": "InSb", "space_group": "F-43m", "property": "a dopant's or impurity's charge states, levels and formation energy", "of": {"defect": "B on In's site"}, "series": ["Guests on In's site in InSb (F-43m)", "B on In's site in different crystals"], "results": {"r²SCAN+rVV10": {"method": {"name": "r²SCAN+rVV10 supercell at one k-point, searched from several starting structures in PBEsol, corrected for its size, and set against HSE06's band edges, with the energies of the states that are stable or nearly so from a larger supercell of 128 atoms at four k-points", "program": "VASP 6.6.1 for the supercells and the alignment of the band edges, and our DFT code for the host's permittivities, gap in HSE06 and competing phases, with our own scripts for the search, the relaxations and the size correction", "known_error": "As it's run here, against 16 measured levels of s and p elements on a site (12 in Si or Ge), this method was 0.09 eV off on average, or 7% of the gap (34% at worst), where guessing mid-gap is 31% off. That passed our mark. It gave no value for 2 more. For impurities of all sorts it missed our pass mark in Ge, since it lacked over a fifth of the levels and it often mistook the change from one guest to another: 29 levels were 24% of the gap off on average, and mostly too high. The tests of the method as it's run here weren't blind: the calculation, and our rules for which values count, were refined after results on those cases had been seen, though nothing was fitted to them. Formation energies were checked only for 8 interstitial 3d metals in Si, and were 0.43 eV (16%) from measured ones on average, and mostly too low.", "formation_energies": "They are VASP's, all raised by 0.02 eV, which is our DFT code's difference from it on single points at a charge of 0, each with its own elements. That is because VASP's PAW files here are lighter."}, "values": {"host_band_gap_in_HSE06_eV": 0.36, "stable_charges": [0], "transition_levels": [], "formation_energy_with_fermi_level_at_valence_band_top_eV": {"0": 1.9, "-1": 2.99}, "formation_energy_with_fermi_level_in_mid_gap_eV": 1.9, "growth_for_these_energies": {"favours_the_defect": "most", "chemical_potentials_from_elements_at_0_K_eV": {"B": 0.0, "In": -0.41}, "in_equilibrium_with": ["elemental Sb", "solid B₆Sb (structure by analogy)"]}}, "bader_charges": {"method": "Bader's partition of r²SCAN+rVV10's density in our DFT code, on VASP's structures and spins, in units of e. They are usually much smaller than formal charges.", "by_the_cell's_charge": {"0": {"guest": -0.29, "atom_that_it_replaces": 0.53, "nearest_neighbours": [{"element": "Sb", "count": 4, "mean_charge": -0.29, "in_the_perfect_crystal": -0.53}]}}}, "second_code": {"method": "Our DFT code repeated the stable states in r²SCAN+rVV10 as single points on VASP's structures and spins, with its own PAW files and its own energies of the elements. It then searched each for a lower electronic state, with the spin free and the atoms held. The structures, the band edges, any change in a larger supercell and any hydrogen-like estimate are taken from the first calculation, so those aren't checked.", "formation_energy_from_the_elements_in_mid_gap": {"VASP_eV": 2.29, "dft_eV": 2.31, "difference_as_percent": 0.8}, "search_by_charge": {"0": "It found no state more than 0.05 eV lower."}}}, "HSE06": {"method": {"name": "HSE06 supercell at one k-point, with the atoms relaxed from where r²SCAN+rVV10 left them after a search in PBEsol, and corrected for its size, with r²SCAN+rVV10's changes of energy in a larger supercell of 128 atoms at four k-points", "program": "Our DFT code, after the semilocal runs in VASP 6.6.1, with our own scripts for the search, the relaxations and the size correction", "known_error": "As it's run here, against 18 measured levels of s and p elements on a site (13 in Si or Ge), this method was 0.08 eV off on average, or 9% of the gap (36% at worst), and mostly too high, where guessing mid-gap is 32% off. That passed our mark. For impurities of all sorts it missed our pass mark in Ge, since it lacked over a fifth of the levels and it often mistook the change from one guest to another: 30 levels were 24% of the gap off on average, and mostly too high. The tests of the method as it's run here weren't blind: the calculation, and our rules for which values count, were refined after results on those cases had been seen, though nothing was fitted to them."}, "values": {"host_band_gap_eV": 0.36, "stable_charges": [0], "transition_levels": []}}, "DD-RSH-CAM": {"method": {"name": "DD-RSH-CAM supercell at one k-point, with the atoms relaxed from where r²SCAN+rVV10 left them after a search in PBEsol, and corrected for its size, with r²SCAN+rVV10's changes of energy in a larger supercell of 128 atoms at four k-points", "program": "Our DFT code, after the semilocal runs in VASP 6.6.1, with our own scripts for the search, the relaxations and the size correction", "known_error": "As it's run here, against 16 measured levels of s and p elements on a site (13 in Si or Ge), this method was 0.10 eV off on average, or 10% of the gap (42% at worst), and mostly too high, where guessing mid-gap is 31% off. That passed our mark. It gave no value for 2 more. For impurities of all sorts it missed our pass mark in Ge, since it lacked over a fifth of the levels and it often mistook the change from one guest to another: 30 levels were 23% of the gap off on average, and mostly too high. The tests of the method as it's run here weren't blind: the calculation, and our rules for which values count, were refined after results on those cases had been seen, though nothing was fitted to them."}, "values": {"host_band_gap_eV": 0.44, "stable_charges": [0], "transition_levels": []}}}, "agreement": "The functionals r²SCAN+rVV10, HSE06 and DD-RSH-CAM agree that this defect stays neutral, with no donor or acceptor level. These results aren't independent: the hybrids start from r²SCAN+rVV10's structures and spins, or from each other's, and try no other charge, and r²SCAN+rVV10 takes HSE06's band edges.", "formation_energy_from_the_elements_in_mid_gap": {"about": "The guest comes from its element at 0 K, and any atom that it replaces returns to its own, so no compound limits their chemical potentials. The Fermi level is in the middle of HSE06's gap, and each method has its own lowest charge there. The elements have r²SCAN's structures and magnetic orders in each method, but for weak moments and moves worth under 0.05 eV, and any change that r²SCAN found in a larger supercell is added in each. Unless it's noted otherwise, the r²SCAN and rev-vdW-DF2 values are VASP's, shifted by our DFT code's difference from it on single points in r²SCAN. The HSE06 value comes from the same code and supercells as its levels, with no dispersion forces. The rev-vdW-DF2 value comes from single points in VASP on r²SCAN's structures and spins, at each charge within 0.5 eV of the lowest in r²SCAN. HSE06's and rev-vdW-DF2's formation energies haven't been checked against measurements.", "r²SCAN+rVV10": {"program": "VASP, shifted towards our DFT code", "charge": 0, "energy_eV": 2.31}, "HSE06": {"program": "our DFT code", "charge": 0, "energy_eV": 2.33, "by_charge_with_fermi_level_at_valence_band_top_eV": {"0": 2.33}}, "rev-vdW-DF2": {"program": "VASP, shifted towards our DFT code", "charge": 0, "energy_eV": 1.76}, "agreement": {"on_the_sign": "they agree", "spread_eV": 0.57, "spread_as_percent_of_the_mean_size": 27}}, "explaining_quantities": {"about": "These are for the first supercell, and the charges that came out stable, except those whose energy is only an estimate. Each functional relaxes from the last one's structure, and stops once it's predicted to gain under 8 meV more (16 in r²SCAN, after its first step), so distances may be a few hundredths of an Å off its own minimum, or still the last one's. One k-point can split bonds that should be equal, by as much as 6% for a soft centre in a narrow gap, and so a splitting of that size doesn't show a real distortion. A guest's move off its site may be false too. Orbitals are Kohn–Sham ones at the supercell's one k-point, which misses the band edges, and count from that functional's own valence-band top with no correction for the cell's charge, so they aren't transition levels. The nearest atoms needn't all be bonded.", "host_band_edges_on_r²SCAN+rVV10's_structure_with_the_mean_potentials_aligned": {"r²SCAN+rVV10": {"valence_band_top_eV": 0.0, "conduction_band_bottom_eV": 0.11}, "HSE06": {"valence_band_top_eV": -0.2, "conduction_band_bottom_eV": 0.16}}, "host_static_permittivity_in_HSE06_principal_values": [16.0, 16.0, 16.0], "r²SCAN+rVV10": {"moments_and_shares": "within VASP's atomic spheres", "nearest_atoms_of_the_replaced_atom_Å": {"Sb": [2.82, 2.82, 2.82, 2.82]}, "by_charge": {"0": {"no_atom_moved_in_this_functional": true, "nearest_atoms_Å": {"Sb": [2.38, 2.38, 2.4, 2.41]}, "guest_off_its_site_Å": 0.08, "largest_move_of_a_host_atom_Å": 0.47, "the_cell's_moment_μB": 0, "highest_filled_orbital": {"eV": -0.12, "percent_on_the_guest": 1}, "lowest_empty_orbital": {"eV": 0.86, "percent_on_the_guest": 13}}}}, "HSE06": {"moments_and_shares": "Hirshfeld's and Voronoi's, in our DFT code", "nearest_atoms_of_the_replaced_atom_Å": {"Sb": [2.82, 2.82, 2.82, 2.82]}, "by_charge": {"0": {"no_atom_moved_in_this_functional": true, "nearest_atoms_Å": {"Sb": [2.38, 2.38, 2.4, 2.41]}, "guest_off_its_site_Å": 0.08, "largest_move_of_a_host_atom_Å": 0.47, "the_cell's_moment_μB": 0, "highest_filled_orbital": {"eV": -0.18, "percent_on_the_guest": 1}, "lowest_empty_orbital": {"eV": 1.22, "percent_on_the_guest": 10}}}}, "DD-RSH-CAM": {"moments_and_shares": "Hirshfeld's and Voronoi's, in our DFT code", "nearest_atoms_of_the_replaced_atom_Å": {"Sb": [2.82, 2.82, 2.82, 2.82]}, "by_charge": {"0": {"no_atom_moved_in_this_functional": true, "nearest_atoms_Å": {"Sb": [2.38, 2.38, 2.4, 2.41]}, "guest_off_its_site_Å": 0.08, "largest_move_of_a_host_atom_Å": 0.47, "the_cell's_moment_μB": 0, "highest_filled_orbital": {"eV": -0.16, "percent_on_the_guest": 1}, "lowest_empty_orbital": {"eV": 1.21, "percent_on_the_guest": 10}}}}}, "structure": {"host": {"relaxed_in": "r²SCAN+rVV10", "relaxed_by": "our DFT code", "cell": {"a": 6.521}, "sites": [["In", "4a", 0, 0, 0], ["Sb", "4c", 0.25, 0.25, 0.25]], "starting_structure": "a measured one from the Crystallography Open Database"}, "defect_in_r²SCAN+rVV10": {"supercell_vectors_Å": [[9.781, 0.0, -9.781], [0.0, 9.781, -9.781], [9.781, 9.781, 0.0]], "the_16_nearest_atoms_from_the_guest_by_charge_Å": {"0": [["Sb", -1.4, -1.31, 1.4], ["Sb", 1.41, -1.31, -1.39], ["Sb", -1.36, 1.45, -1.35], ["Sb", 1.36, 1.45, 1.36], ["In", 0.03, -3.12, -3.19], ["In", -3.2, -3.12, 0.02], ["In", -0.01, -3.12, 3.21], ["In", 3.21, -3.12, 0.0], ["In", -3.18, 0.1, -3.18], ["In", 3.19, 0.1, 3.19], ["In", -3.19, 0.1, 3.2], ["In", 3.2, 0.1, -3.18], ["In", 0.01, 3.26, -3.17], ["In", -3.17, 3.26, 0.02], ["In", 3.18, 3.26, 0.0], ["In", 0.0, 3.26, 3.18]]}}}, "notes": {"on all the methods": ["Charges from +2 to −4 were calculated, in a supercell of 54 atoms whose images lie 13.8 Å apart. There, at one mean-value k-point, away from Γ, VASP relaxed 25 defect structures with PBEsol, and then, with r²SCAN+rVV10, the best at each charge that the defect held. A relaxation stops, often at its first step in the second functional, once it is predicted to gain under 4 meV more in the first or 8 meV in the second (16 after its first step), and that gain is counted. One that runs out of steps may have up to 50 meV left. The size correction (after Kumagai and Oba) uses a static permittivity of 16.0, from our DFT code's perturbation theory with HSE06. That permittivity may not be converged. Of the structures in PBEsol, 4 began from random distortions, at a charge of 0. Where PBEsol left other forms near the best there, the lowest few were relaxed in r²SCAN+rVV10 too. That stage found no clearly lower state that is counted.", "At a charge of 0, it has 4 Sb at 2.38 to 2.41 Å, where In had 4 Sb at 2.82 Å.", "An electron that might trap itself beside it wasn't sought.", "Only the nearest neighbours are listed, so longer bonds may be left out.", "Every value leaves out spin–orbit coupling.", "The host was relaxed with its symmetry kept. On a coarser k-mesh that both codes took, VASP's gap with the supercell's PAW files differs from our DFT code's in HSE06 by +0.021 eV (+5.8%), and in DD-RSH-CAM by +0.098 eV (+22.5%). The conduction-band bottom is set by our DFT code's gap, so depths below it from VASP's cells would change by as much against VASP's own.", "DD-RSH-CAM's share of exact exchange comes from the electronic permittivity in HSE06, since r²SCAN nearly closes the gap, and wasn't made self-consistent. Fitted to the screening in the random-phase approximation on r²SCAN's bands, its inverse range is 1.12 Å⁻¹.", "Spin–orbit coupling closes the host's gap in r²SCAN, or nearly does, and may invert its bands, so that gap's change may understate how far the edges move.", "The search can still miss a lower structure. In 91 settled defects of a random sample, twelve further random starting structures at each charge that they held lowered the least energy at some Fermi level by over 0.1 eV in 11, in r²SCAN's first supercell. The median of those falls was 0.4 eV (17% of the gap), and the largest 1.9 eV. Counting unstable charges too, 27 of 424 states fell by over 0.1 eV. This record's values include no such further random structures.", "To scale any error here, 0.1 eV is 28% of this crystal's gap in HSE06. The tests and other runs of ours that the methods' notes cite mostly used earlier builds of the programs."], "on r²SCAN+rVV10": ["Aligned by the mean electrostatic potential, HSE06's valence-band top lies 0.20 eV below r²SCAN+rVV10's, and its conduction-band bottom 0.05 eV above r²SCAN+rVV10's, whose gap is 0.11 eV with the supercell's settings. Spin–orbit coupling is left out, and may narrow that gap by up to a few tenths of an eV. Unless it is said below, a deep level stays put while those edges move, so its depth changes by that edge's shift.", "With r²SCAN+rVV10, VASP also relaxed the states that are stable or nearly so in a larger supercell, of 128 atoms whose images lie 18.4 Å apart, and corrected them likewise. That changed their energies by −0.18 eV at 0. In that cell they and the perfect crystal were last relaxed with four k-points in place of one, which by itself changed their energies by up to 0.01 eV. The results include those changes, while the structures are the first cell's. Any other charge takes the change of the nearest one that was repeated. Counting from the valence-band top, the first cell alone gave no level in the gap. A still larger cell might move the formation energy by up to as much again, either way.", "The defect is neutral at every Fermi level, with no level in the gap.", "With the Fermi level at the valence-band top, the formation energy is 4.43 eV at a charge of −2, 6.11 eV at −3 and 7.92 eV at −4. By these runs those charges are never stable, and in a larger cell the defect may not keep them.", "The chemical potentials rest on energies at 0 K in r²SCAN+rVV10, by our DFT code, of the elements, the host and any competing phases, each relaxed within its symmetry and searched for lower magnetic states in small cells. Those phases were picked from lists of known and predicted crystals by earlier calculations and learned potentials' estimates, so one may have been missed. Unmeasured cells that seem to be only the host with a little of the guest weren't counted.", "The potentials depend on a compound of which our lists have no measured structure. If it isn't really so stable, the defect would usually cost less."], "on HSE06": ["Our DFT code then relaxed the perfect cell and five of the defect's structures in HSE06, on the same lattice but without dispersion forces. The perfect cell's atoms hardly moved. The valence-band top is the perfect cell's highest level, moved by HSE06's step from its k-point to the true top, and the gap of 0.4 eV is HSE06's by our DFT code. Spin–orbit coupling is left out, and may narrow that gap by up to a few tenths of an eV.", "At each structure's end our DFT code searched for a lower electronic state, with the net spin free. The atoms were held in that search, so it can miss a state that is lower only once they have moved. For the states that count it found none more than 0.03 eV lower.", "With r²SCAN+rVV10, VASP also relaxed the states that are stable or nearly so in a larger supercell, of 128 atoms whose images lie 18.4 Å apart, and corrected them likewise. That changed their energies by −0.18 eV at 0. In that cell they and the perfect crystal were last relaxed with four k-points in place of one, which by itself changed their energies by up to 0.01 eV. HSE06 wasn't run in that cell, and its energies at those charges are given the same changes. Any other charge takes the change of the nearest one that was repeated.", "The defect is neutral at every Fermi level, with no level found in the gap. No positive state was found to be stable in the gap. No negative state was found to be stable in the gap.", "Counting from the valence-band top, the study from r²SCAN+rVV10's energies, in the same gap, has no level in the gap.", "The defect's own relaxation in HSE06 gained 0.00 eV at 0, 0.00 eV at −1, 0.01 eV at −2, 0.01 eV at −3 and 0.01 eV at −4."], "on DD-RSH-CAM": ["Our DFT code then relaxed the perfect cell and five of the defect's structures in DD-RSH-CAM, on the same lattice but without dispersion forces. The perfect cell's atoms hardly moved. The valence-band top is the perfect cell's highest level, moved by DD-RSH-CAM's step from its k-point to the true top, and the gap of 0.4 eV is DD-RSH-CAM's by our DFT code. Spin–orbit coupling is left out, and may narrow that gap by up to a few tenths of an eV. DD-RSH-CAM's share of exact exchange falls from 100% at short range to 7% at long range, which is the inverse of the crystal's electronic permittivity, and is half way between at 0.4 Å.", "At each structure's end our DFT code searched for a lower electronic state, with the net spin free. The atoms were held in that search, so it can miss a state that is lower only once they have moved. For the states that count it found none more than 0.03 eV lower.", "With r²SCAN+rVV10, VASP also relaxed the states that are stable or nearly so in a larger supercell, of 128 atoms whose images lie 18.4 Å apart, and corrected them likewise. That changed their energies by −0.18 eV at 0. In that cell they and the perfect crystal were last relaxed with four k-points in place of one, which by itself changed their energies by up to 0.01 eV. DD-RSH-CAM wasn't run in that cell, and its energies at those charges are given the same changes. Any other charge takes the change of the nearest one that was repeated.", "The defect is neutral at every Fermi level, with no level found in the gap. No positive state was found to be stable in the gap. No negative state was found to be stable in the gap.", "Counting from the valence-band top, the study from r²SCAN+rVV10's energies, in HSE06's gap of 0.4 eV, has no level in the gap.", "The defect's own relaxation in DD-RSH-CAM gained 0.00 eV at 0, 0.00 eV at −1, 0.01 eV at −2, 0.01 eV at −3 and 0.01 eV at −4."]}, "run_times": ["HSE06 single point, with a search for lower states, in our DFT code (54 atoms): 195 s on 8 vCPUs (AMD EPYC).", "HSE06 relaxation, with a search for lower states, in our DFT code, 6 runs (54 atoms): 96 to 1,302 s each on 8 vCPUs (AMD EPYC, Intel Xeon).", "HSE06 band edges of the host in our DFT code (2 atoms): 6 s on 16 vCPUs (AMD EPYC).", "DD-RSH-CAM single point, with a search for lower states, in our DFT code (54 atoms): 255 s on 8 vCPUs (AMD EPYC).", "DD-RSH-CAM relaxation, with a search for lower states, in our DFT code, 6 runs (54 atoms): 141 to 814 s each on 8 vCPUs (AMD EPYC, Intel Xeon).", "DD-RSH-CAM band edges of the host in our DFT code (2 atoms): 6 s on 16 vCPUs (AMD EPYC).", "HSE06 single point of a reference in our DFT code, 2 runs (1 to 12 atoms): 15 to 18 s each on 8 vCPUs (AMD EPYC).", "r²SCAN+rVV10 single point, with a search for lower states, in our DFT code, 2 runs (54 atoms): 41 to 46 s each on 8 vCPUs (AMD EPYC).", "r²SCAN+rVV10 single point of a reference in our DFT code, 2 runs (1 to 12 atoms): 3 s each on 8 vCPUs (AMD EPYC)."]}